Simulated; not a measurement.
{"formula": "Sr3Rh3As2", "space_group": "Pnma", "property": "electric field gradients and quadrupole couplings", "method": {"name": "r²SCAN", "program": "dft", "known_error": "In our tests on 74 crystals, 83 quadrupole couplings of various elements lay typically 10% from the measured ones, and within 25% four times in five, though small ones can be far off."}, "notes": ["The gradients are for atoms at rest. Vzz is the tensor's principal value of largest size. A coupling is the size of eQVzz/h, for the isotope's tabulated quadrupole moment Q (Stone, IAEA, INDC(NDS)-0833, 2021). A site's number counts its element's sites in the structure's order."], "caution": "Some of these results are doubtful; see the notes after them.", "values": {"sites": {"Sr1": {"Vzz_1e21_V_per_m2": 5.12, "asymmetry": 0.88, "isotope": "87Sr", "quadrupole_coupling_size_MHz": 37.7, "highest_NQR_line_MHz": 5.88}, "Sr2": {"Vzz_1e21_V_per_m2": -5.41, "asymmetry": 0.68, "isotope": "87Sr", "quadrupole_coupling_size_MHz": 39.9, "highest_NQR_line_MHz": 6.39}, "Rh1": {"Vzz_1e21_V_per_m2": -12.6, "asymmetry": 0.7}, "Rh2": {"Vzz_1e21_V_per_m2": -5.76, "asymmetry": 0.71}, "As": {"Vzz_1e21_V_per_m2": -3.93, "asymmetry": 0.47, "Vzz_axis": "at 71° to its shortest bond (to Rh)", "isotope": "75As", "quadrupole_coupling_size_MHz": 29.6, "highest_NQR_line_MHz": 15.3}}}, "structure": {"cell": {"a": 7.998, "b": 15.167, "c": 5.965}, "sites": [["Sr", "4c", 0.1591, 0.25, 0.0954], ["Sr", "8d", 0.0162, 0.1078, 0.6338], ["Rh", "4c", 0.3159, 0.25, 0.5316], ["Rh", "8d", 0.1435, 0.0382, 0.1099], ["As", "8d", 0.1434, 0.596, 0.8734]], "relaxed_in": "r²SCAN", "starting_structure": "a calculated one from the Alexandria database"}, "ground_state": {"method": "r²SCAN", "program": "dft", "energy_above_hull_meV_per_atom": 42, "magnetic_order": "none"}, "notes_on_the_results": {"notes": ["By Löwdin's projections, As's p orbital along the axis of Vzz holds 1.24 electrons, and the two across it 1.19 each on average. These counts move charge from anions to cations, so they compare only between sites with like neighbours, and to about 0.03 electron. In our tests an imbalance of under 0.2 electron followed the gradient poorly.", "At Sr1, Sr2, Rh1 and Rh2, a coarser mesh of k-points may change the gradient by up to a quarter, or by 0.04 × 10²¹ V/m² where it is small.", "Where the asymmetry is near 1, Vzz's sign and axis say little."]}, "run_times": {"this_property": ["r²SCAN single point with electric field gradients, 2 runs (32 atoms): 53 s (80 k-points) and 64 s (140 k-points) on 16 vCPUs (Intel Xeon).", "r²SCAN single point (32 atoms, 140 k-points): 75 s on 16 vCPUs (Intel Xeon).", "Together these used 51 vCPU-minutes."]}}